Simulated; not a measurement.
{"material": "amorphous Si₄₀Hf₃₄Al₂₆ oxide", "family": "amorphous high-κ oxides", "design": {"base": "Hf", "second": "Al", "second_percent": 26, "third": "Si", "third_percent": 40, "fourth": null, "fourth_percent": 0, "nitrogen": 0}, "nominal_atomic_percent": {"Al": 9.06, "Hf": 11.85, "O": 65.16, "Si": 13.94}, "method": "The learned potential PET-MAD-S 1.6 cooled 6 melts of about 100 atoms (starting temperature 4000 to 4500 K) at 87 to 99 K/ps, with its pressure corrected to DFT's, to 45% of their starting temperature, and then to 300 K in a few ps. r²SCAN+rVV10 then relaxed each glass's atoms and volume at 0 K. Springs kept the hot anions from pairing. So fast a quench leaves more disorder than a real glass has, and the composition may really crystallise or unmix. VASP then calculated the cells in r²SCAN+rVV10 at one k-point, without spin. A cell counts as relaxed if no force is over 0.15 eV/Å. A learned potential proposes how the ions follow a strain or a field, and directions in which it slides are pinned. That can leave one cell's modulus a fifth too high. The moduli are Voigt's averages, an upper bound. Neighbours are counted within 1.32 times the cation's usual distance to its three nearest anions, and their means are over the cations. The mean bond length averages each kind of bond's median. The formation energy is from the elements' crystals and molecules, whose runs had their own cutoff and k-meshes, with no correction. The electrons' responses are plain r²SCAN's. The spectrum is of independent electrons on a finer mesh, with the empty bands raised by HSE06's shift. Tauc's line is fitted where α is 30,000 to 200,000 per cm, and no gap is given where it ends well below the cells' lowest transitions. The index is at 633 nm, from ε∞ in a finite field, with that spectrum's dispersion.", "check_against_measurements": {"summary": "Against measurements on dense films and bulk glasses of oxides and oxynitrides, this method's mean error, and its root-mean-square error in a change, were: density 1% low and 5% (45 cases); Young's modulus 18% low and 21% (29 cases); index 1% high and 3% (34 cases); dielectric constant κ 3% low and 37% (76 cases); Tauc gap 13% low and 23% (31 cases, and 1 with no value). Over amorphous materials of all sorts, they were 1% high and 2% for 50 bond lengths, and 1% high and 13% for 53 coordination numbers. No formation energy or thermal conductivity was compared.", "properties": {"density": {"bar": "met", "least_change_taken_as_resolved": "12%"}, "Young's modulus": {"bar": "missed, with an error in a change of 21% (23% among films), against a bar of 11% and 64% for predicting no change", "least_change_taken_as_resolved": "26%"}, "refractive index": {"bar": "missed, with an error in a change of 4.1% among films, against a bar of 3.5% and 19% for predicting no change", "least_change_taken_as_resolved": "7%"}, "dielectric constant κ": {"bar": "missed, with an error in a change of 37% (45% among films), against a bar of 15% and 90% for predicting no change", "least_change_taken_as_resolved": "57%"}, "Tauc gap": {"bar": "missed, with an error in a change of 23%, against a bar of 9% and 39% for predicting no change", "least_change_taken_as_resolved": "26%"}, "mean bond length": {"bar": "missed, with an error in a change of 2.7% among films, against a bar of 2% and 22% for predicting no change", "least_change_taken_as_resolved": "4%"}, "mean coordination number": {"bar": "missed, with an error in a change of 13% (15% among films), against a bar of 10% and 69% for predicting no change", "least_change_taken_as_resolved": "17%"}}}, "density_g_per_cm3": {"mean": 4.807, "standard_error": 0.095, "cells": 6}, "youngs_modulus_gpa": {"mean": 93.223, "standard_error": 2.346, "cells": 5}, "refractive_index": {"mean": 1.725, "standard_error": 0.018, "cells": 4}, "static_dielectric_constant": {"mean": 8.251, "standard_error": 0.45, "cells": 4}, "tauc_gap_ev": {"mean": 6.11, "standard_error": 0.043, "cells": 4}, "mean_coordination": {"mean": 4.781, "standard_error": 0.049, "cells": 6}, "mean_bond_length_angstrom": {"mean": 1.867, "standard_error": 0.006, "cells": 6}, "formation_energy_ev_per_atom": {"mean": -3.254, "standard_error": 0.004, "cells": 6}, "reuss_lower_bound_on_youngs_modulus_gpa": 79.936, "neighbours": {"Al": {"O": {"number": 4.352, "median_distance_angstrom": 1.785}}, "Hf": {"O": {"number": 5.986, "median_distance_angstrom": 2.1}}, "O": {"Al": {"number": 0.598, "median_distance_angstrom": 1.785}, "Hf": {"number": 1.097, "median_distance_angstrom": 2.1}, "Si": {"number": 0.86, "median_distance_angstrom": 1.628}}, "Si": {"O": {"number": 4.024, "median_distance_angstrom": 1.628}}}, "spectrum": {"note": "Near and below the gap it includes the defect states that so fast a quench leaves.", "photon_energy_ev": [5.1, 5.6, 6.1, 6.6, 7.1, 7.6, 8.1, 8.6, 9.1], "epsilon_2": [0.0, 0.0, 0.023, 0.189, 0.677, 1.43, 2.049, 2.469, 2.586]}, "notes_on_the_results": {"remarks": ["Cell 6 gave no elastic constants. They came out unstable, which this method's noise can cause.", "HSE06's highest filled and lowest empty levels at Γ, which may be a defect's, lie 5.68, 5.87, 6.05, 5.89 eV apart in the cells. It puts the six levels on each side of the gap 1.18 eV further apart, on average, than r²SCAN does.", "Tauc's line is fitted to the cells' mean r²SCAN spectrum of independent electrons, raised by that much, where α is 30,000 to 200,000 cm⁻¹. α first reaches 10,000 cm⁻¹ at 6.25 eV and 100,000 cm⁻¹ at 7.05 eV.", "The cells' own indices are 1.730, 1.771, 1.684, 1.714, and those cells' mean density is 4.861 g/cm³."]}, "run_times": ["melt and quench on the learned potential PET-MAD-S 1.6 (with VASP's single points, to correct its pressure), 6 runs (98 to 103 atoms): 6,500 to 10,421 s each on 4 vCPUs (AMD EPYC).", "r²SCAN+rVV10 relaxation in VASP, 6 runs (98 to 103 atoms): 307 to 610 s each on 16 vCPUs (AMD EPYC, Intel Xeon).", "r²SCAN response to a field in VASP, 4 runs (98 to 103 atoms): 686 to 1,679 s each on 16 vCPUs (AMD EPYC, Intel Xeon).", "r²SCAN+rVV10 force constants in VASP, 4 runs (98 to 103 atoms): 458 to 1,043 s each on 16 vCPUs (AMD EPYC, Intel Xeon).", "r²SCAN+rVV10 elastic constants in VASP, 5 runs (98 to 103 atoms): 660 to 1,225 s each on 16 vCPUs (AMD EPYC, Intel Xeon).", "HSE06 levels in VASP, 4 runs (98 to 103 atoms): 114 to 229 s each on 16 vCPUs (AMD EPYC, Intel Xeon).", "r²SCAN optical spectrum in VASP, 4 runs (98 to 103 atoms): 361 to 1,085 s each on 16 vCPUs (AMD EPYC, Intel Xeon).", "r²SCAN+rVV10 elastic constants in VASP, with no result: 1,085 s on 16 vCPUs (Intel Xeon)."]}